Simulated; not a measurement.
{"formula": "Ba(AsF6)2", "space_group": "P1", "property": "point defect", "of": {"defect": "F vacancy", "site": ["F", "1a", 0.8889, 0.3548, 0.2093]}, "method": {"name": "DD-RSH-CAM supercell at one k-point, with the atoms held where r²SCAN+rVV10 left them after a search in PBEsol, and corrected for its size", "program": "VASP 6.6.1, with our DFT code for the band gap and the permittivities, and pydefect 0.10.1 for the correction", "known_error": "Seven anion vacancies' levels were 0.2 eV from measured ones on average."}, "notes": ["In our tests on seven alkali halides, DD-RSH-CAM's gap was within 0.45 eV of the measured one in five, and 0.8 and 1.3 eV too wide in the two fluorides. So this gap may be too wide, and levels may lie nearer one edge or both than is given.", "The remaining notes are on the crystal's structure and ground state.", "The gap of a halide in r²SCAN+rVV10 is typically 25 to 35% too narrow, by our tests."], "caution": "Some of these results are doubtful; see the notes after them.", "structure": {"cell": {"a": 4.907, "b": 5.307, "c": 9.556, "alpha": 76.6, "beta": 74.54, "gamma": 62.52}, "sites": [["Ba", "1a", 0, 0, 0], ["As", "1a", 0.4859, 0.5433, 0.2646], ["As", "1a", 0.9002, 0.6747, 0.7371], ["F", "1a", 0.0508, 0.512, 0.9065], ["F", "1a", 0.1001, 0.8836, 0.7138], ["F", "1a", 0.0845, 0.7476, 0.2861], ["F", "1a", 0.2105, 0.407, 0.652], ["F", "1a", 0.4546, 0.4612, 0.0965], ["F", "1a", 0.4509, 0.2412, 0.3538], ["F", "1a", 0.5191, 0.8523, 0.1496], ["F", "1a", 0.5228, 0.6446, 0.4104], ["F", "1a", 0.5892, 0.9331, 0.8489], ["F", "1a", 0.6913, 0.4653, 0.7942], ["F", "1a", 0.7356, 0.8453, 0.5885], ["F", "1a", 0.8889, 0.3548, 0.2093]], "relaxed_in": "r²SCAN+rVV10", "starting_structure": "a guess, made by putting other elements into another crystal's structure, and relaxing or resizing it with learned potentials"}, "values": {"host_band_gap_eV": 13.07, "stable_charges": [1, 0, -1], "transition_levels": [{"charges": "+1/0", "above_valence_band_eV": 8.09, "below_conduction_band_eV": 4.98}, {"charges": "0/-1", "above_valence_band_eV": 8.59, "below_conduction_band_eV": 4.47}]}, "ground_state": {"method": "r²SCAN+rVV10", "program": "our DFT code", "energy_above_hull_meV_per_atom": 0, "magnetic_order": "none"}, "notes_on_the_results": {"notes": ["Charges from +1 to −1 were calculated, in a supercell of 60 atoms whose images lie 9.8 Å apart. There, at one mean-value k-point, away from Γ, VASP relaxed nine defect structures with PBEsol, and then, with r²SCAN+rVV10, the best at each charge that the defect held. A relaxation stops, often at its first step in the second functional, once it is predicted to gain under 4 meV more in the first or 8 meV in the second, and that gain is counted. One that runs out of steps may have up to 50 meV left. The size correction (after Kumagai and Oba) uses a static permittivity of 3.8 to 4.9 by axis. Of three sites it is on the one that is lowest at a charge of +1, by 0.01 and 0.06 eV in PBEsol. Its other charges were started only there, and on another site its levels may differ. Of the twelve sites that F has, only three were calculated.", "VASP then ran DD-RSH-CAM on three of the defect's structures and on the perfect cell, with the atoms held. Those are the states that were stable in r²SCAN or might become so, and the hybrid hasn't tested any other charge. The valence-band top is the perfect cell's highest level, moved by r²SCAN's step from its k-point to the true top, and the gap of 13.1 eV is DD-RSH-CAM's by our DFT code. DD-RSH-CAM's share of exact exchange falls from 100% at short range to 49% at long range, which is the inverse of the crystal's electronic permittivity, and is half way between at 0.3 Å.", "As the Fermi level rises through the gap, the defect's charge goes from +1 to 0, then −1. (+1/0) lies 8.09 eV above the valence-band top and 4.98 eV below the conduction-band bottom. (0/−1) lies 8.59 eV above the valence-band top and 4.47 eV below the conduction-band bottom.", "Counting from the valence-band top, the study from r²SCAN+rVV10's energies, in HSE06's gap of 8.1 eV, has (+1/0) at 4.22 eV; (0/−1) at 5.03 eV. That puts (+1/0) 3.84 eV and (0/−1) 3.02 eV below HSE06's conduction-band bottom.", "At a charge of +1, one F atom nearby moves 1.3 Å, to lie between two empty sites, and then has 1 As at 1.68 Å, while one other F atom moves 0.7 Å towards the site. At a charge of 0, with one unpaired electron and 56% of the atoms' spin on one As and one F, one F atom nearby moves 2.5 Å, into the empty site (so that the vacancy is then on that atom's site), and then has 1 As at 1.82 Å. At a charge of −1, one F atom nearby moves 2.7 Å, into the empty site (so that the vacancy is then on that atom's site), and then has 1 As at 1.97 Å and 1 Ba at 2.58 Å.", "At a charge of 0, DD-RSH-CAM leaves a force of 2.5 eV/Å, net of any in the perfect cell, on an atom, so that state might gain up to some tenths of an eV by relaxing.", "At a charge of 0 and −1 the vacancy has moved from the site that is named to a neighbouring one, which may be of another kind. Only the nearest neighbours are listed, so longer bonds may be left out."]}, "run_times": {"this_property": ["Our DFT code, r²SCAN DFPT permittivity and Born charges with their ground state (15 atoms, 60 k-points, further k-points of its own for the field's response): 15 s on 16 vCPUs (AMD EPYC).", "Our DFT code, RPA@r²SCAN dielectric matrix at one q-point with its ground state (15 atoms, 4 k-points, 881 empty bands, 150 eV screening cutoff): 49 s on 16 vCPUs (AMD EPYC).", "Our DFT code, DD-RSH-CAM single point (15 atoms, 24 k-points): 90 s on 16 vCPUs (Intel Xeon).", "Our DFT code, DD-RSH-CAM's screened stand-in single point with band energies (15 atoms, 24 k-points, bands at 2 k-points): 3.3 min on 16 vCPUs (Intel Xeon).", "Our DFT code, r²SCAN single point (15 atoms, 60 k-points): 22 s on 4 vCPUs (AMD EPYC).", "Our DFT code, r²SCAN single point (15 atoms, 192 k-points): 12 s on 16 vCPUs (AMD EPYC).", "Our DFT code, r²SCAN single point with band energies, 2 runs (15 atoms, 60 k-points): 9 s (bands at 52 k-points) and 17 s (bands at 176 k-points) on 16 vCPUs (AMD EPYC).", "Our DFT code, HSE06 single point with band energies (15 atoms, 24 k-points, bands at 2 k-points): 84 s on 16 vCPUs (AMD EPYC).", "Our DFT code, r²SCAN single point with band energies (15 atoms, 96 k-points, bands at 4 k-points): 11 s on 16 vCPUs (AMD EPYC).", "Our DFT code, r²SCAN DFPT Γ-point phonons, permittivity and Born charges with their ground state (15 atoms, 60 k-points, further k-points of its own for the field's response): 45 s on 16 vCPUs (AMD EPYC).", "pydefect, finite-size charge corrections, 10 runs: 2 to 4 s each on 4 vCPUs, summing to 26 s.", "Its runs, timed or not, include those on the perfect crystal, and the semilocal search for the defect's structures."]}}